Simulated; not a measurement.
{"fragment": "Al(CH3CH(CH2)CH3)2Br", "formula": "AlC8H18Br", "abbreviations": {"CH3CH(CH2)CH3": "isobutyl, C4H9"}, "face": "Al₃Sc(111)", "about": "Part of a network of reactions for the thermal atomic layer deposition of Al3Sc on itself. The slab was cut from the crystal at rev-vdW-DF2's lattice (a = 4.094 Å), and is 7.3 Å thick, with its lowest 50% of atoms held and Al and Sc outermost. In rev-vdW-DF2 it had the lowest surface energy of 9 endings of 5 low-index faces that aren't polar, each in its smallest cell, at chemical potentials midway between those of the film's equilibria with its two neighbouring solids. In rev-vdW-DF2's tests of this slab with Cl, CO and an adatom, a finer k-mesh than the energies' moved an energy of adsorption by up to 0.03 eV (2.3%), a wider cell (where the site was the same) by 0.04 eV (2.8%), and more held layers by 0.11 eV (7.6%), where the percentages are of those energies' mean size.", "method": "Plane-wave PAW DFT. rev-vdW-DF2 made the structures and vibrations, from starts that learned potentials proposed, and r²SCAN+rVV10, optB88-vdW and RPBE are single points on those structures. optB88-vdW is close kin to rev-vdW-DF2, so their agreement shows little, and RPBE has no dispersion, so it binds large fragments too weakly. A star marks what is adsorbed. Each fragment is alone in its cell on a clean face, where a film that grows is crowded and rough. Energies are electronic, with no zero-point energy unless they say so. The slab is Al84Sc28, with its lowest 56 atoms held, in a cell of 2.03 nm² by 27.5 Å, with a dipole correction. Its k-mesh is 2×2 shifted for structures and 2×2 shifted for energies, which are extrapolated from a Gaussian smearing of 0.2 eV. Each energy had a search for lower electronic states. rev-vdW-DF2's also tested for a magnet, and the other methods have spin only where it found one. Free molecules and solids were relaxed in rev-vdW-DF2 too, in cells and meshes of their own, and each method has one cutoff for them and the slab. Atoms count as bonded within 1.22 times the sum of their covalent radii plus 0.1 Å, and hollows of different stacking aren't told apart. Wavenumbers are with the slab held still, so by the reduced mass the stretch of a bond to one of its atoms is too low, by up to about half where that atom is much the lighter.", "search": "The learned potential PET-MAD relaxed 112 starts, which were made by docking it at random sites. It then tried 96 changes to the lowest. Another learned potential relaxed 144 more starts. DFT relaxed 4 of the proposed structures.", "known_errors": ["Against 9 binding energies of H, O and small molecules on Ru, Rh and Ir, derived from measurements, the mean absolute error was 0.33 eV (29% of the mean size) in rev-vdW-DF2, 0.49 (43%) in r²SCAN+rVV10, 0.33 (29%) in optB88-vdW and 0.29 (25%) in RPBE. In rev-vdW-DF2, all of them were too strong. RPBE's error is mostly that of NH₃ and two alkanes, which it binds too weakly or not at all. In rev-vdW-DF2, 7 differences between them of over 0.2 eV (0.61 on average) were 25% off, and 100% had the right sign. So rev-vdW-DF2 missed our pass mark (0.2 eV and 25%, with differences under 50% off and 85% right in sign). Trends between faces are barely tested. No measured case had a halogen, a precursor or a large ligand, or was on Mo or a compound.", "In all 26 whole reactions that were checked against tabulated enthalpies (of metal halides, carbonyls and RuO₄), all four methods put the way from the gaseous precursor to the film too far uphill, by a mean 1.6 to 1.9 eV a molecule (47% to 57% of the mean size). Their spread doesn't show this error, and how it's shared among the steps is unknown.", "A random 75 early fragments were searched again, about three times as hard and from another seed. In rev-vdW-DF2 that found a state over 0.1 eV lower (3% of a mean formation energy) in 6 of them, by at most 0.8 eV. The larger ones among them had had about 50 to 65 starts on PET-MAD, where later ones have 112."], "first_starts_that_became_something_else_on_PET-MAD": {"Al(CH3CH(CH2)CH3)2* + Br*": 1}, "adsorption_energy_eV": {"reaction": "Al(CH3CH(CH2)CH3)2Br(g) → Al(CH3CH(CH2)CH3)2Br*", "rev-vdW-DF2": -1.94, "r²SCAN+rVV10": -1.98, "optB88-vdW": -2.04, "RPBE": -0.3, "range": "1.74 eV, 111% of their mean size (0.10 eV without RPBE)", "signs": "agree"}, "formation_energy_eV": {"reaction": "Al(solid) + HBr(g) + 8 CH4(g) → Al(CH3CH(CH2)CH3)2Br* + 7.5 H2(g)", "rev-vdW-DF2": 2.06, "r²SCAN+rVV10": 2.62, "optB88-vdW": 1.74, "RPBE": 4.94, "range": "3.20 eV, 113% of their mean size (0.88 eV without RPBE)", "signs": "agree"}, "desorption": {"about": "Whole, by detailed balance with an ideal gas, assuming that every collision sticks with no barrier, on 15 sites a nm². It may react sooner. The adsorbate's atoms vibrate harmonically on a rigid slab, with imaginary modes and those under 50 cm⁻¹ raised to that, which understates the entropy of what is loosely bound.", "°C": [200, 300, 400], "rev-vdW-DF2_zero_point_change_on_adsorbing_eV": -0.03, "free_energy_of_adsorption_at_10_Pa_eV": {"rev-vdW-DF2": [-0.48, -0.17, 0.13], "r²SCAN+rVV10": [-0.52, -0.22, 0.08], "optB88-vdW": [-0.57, -0.27, 0.03]}, "log10_rate_constant_per_s": {"rev-vdW-DF2": [-1.3, 2.2, 4.6], "r²SCAN+rVV10": [-1.8, 1.8, 4.3], "optB88-vdW": [-2.4, 1.3, 3.9], "range": [1.1, 0.9, 0.7]}, "unbound_at_this_structure_or_too_weakly_bound_for_a_rate_in": ["RPBE"]}, "in_rev-vdW-DF2": {"bonded": "Al to 2 Al and 1 Sc; Br to 1 Sc", "bonds_to_the_slab_Å": {"Al1–Al(s)": [2.85, 2.97], "Al1–Sc(s)": [3.31], "Br2–Sc(s)": [2.68]}, "own_bonds_Å": {"Al1–Br2": 2.51, "Al1–C3": 2.01, "C3–C6": 1.53, "C6–C8": 1.54, "C6–C12": 1.53, "Al1–C16": 2.01, "C16–C19": 1.53, "C19–C21": 1.53, "C19–C25": 1.53}, "bader_charge_e": -0.52, "bader_charges_e": {"Al1": 1.75, "Br2": -0.76, "C3": -0.64, "C6": 0.09, "C8": 0.03, "C12": -0.04, "C16": -0.65, "C19": 0.09, "C21": 0.02, "C25": 0.02}, "work_function_eV": {"clean": 4.43, "with_it": 4.32}, "d_band_centre_of_the_bonded_atoms_when_clean_eV": 1.96, "largest_move_of_a_slab_atom_Å": 0.21, "wavenumbers_cm-1": "34 38 43 62 72 75 81 93 101 113 115 124 148 163 198 242 246 257 273 286 312 337 374 381 413 420 567 591 629 670 805 812 875 917 923 929 939 942 982 1000 1044 1052 1126 1143 1144 1149 1179 1188 1232 1253 1292 1306 1314 1343 1357 1361 1379 1382 1407 1422 1431 1438 1442 1443 1445 1460 2665 2804 2852 2866 2878 2903 2922 2924 2926 2927 2929 2984 2986 2988 2992 2994 2995 3005", "poses_and_their_eV_above_it_on_the_structures_mesh": [["Al to 2 Al and 1 Sc; Br to 1 Sc", 0.0], ["Al to 2 Al and 1 Sc; Br to 1 Sc", 0.06], ["Al to 2 Al and 1 Sc; Br to 1 Sc", 0.09]], "structure_Å": "Al1 0.00 0.00 2.44; Br2 -1.02 2.28 2.70; C3 1.73 0.31 3.42; H4 1.37 0.89 4.29; H5 2.36 1.02 2.85; C6 2.60 -0.84 3.95; H7 1.96 -1.55 4.51; C8 3.66 -0.31 4.93; H9 4.33 0.40 4.42; H10 3.19 0.22 5.77; H11 4.28 -1.12 5.34; C12 3.31 -1.63 2.85; H13 3.99 -0.96 2.28; H14 2.56 -2.09 2.16; H15 3.92 -2.45 3.25; C16 -1.41 -1.15 3.31; H17 -1.27 -0.93 4.39; H18 -2.38 -0.69 3.04; C19 -1.50 -2.67 3.15; H20 -1.58 -2.87 2.04; C21 -0.24 -3.38 3.63; H22 -0.07 -3.17 4.70; H23 0.65 -3.06 3.08; H24 -0.33 -4.48 3.51; C25 -2.75 -3.25 3.81; H26 -2.83 -4.33 3.63; H27 -3.66 -2.77 3.41; H28 -2.72 -3.07 4.89; Sc(s) -0.85 2.09 0.03; Al(s) -1.39 -0.76 -0.07; Al(s) 1.34 0.20 -0.06"}, "run_times": ["a search for a fragment's poses with the learned potential PET-MAD (140 atoms): 1,077 s on 16 vCPUs (Intel Xeon).", "relaxations with a learned potential, and not DFT (140 atoms): 37 s on one shared H100.", "rev-vdW-DF2 relaxation of a slab, 5 runs (112 to 140 atoms): 53 to 323 s each on 16 vCPUs (AMD EPYC).", "rev-vdW-DF2 single point on a slab, with a search for lower electronic states, 3 runs (112 to 140 atoms): 47 to 405 s each on 16 vCPUs (AMD EPYC).", "r²SCAN+rVV10 single point on a slab, with a search for lower electronic states, 2 runs (112 to 140 atoms): 153 to 154 s each on 16 vCPUs (AMD EPYC).", "optB88-vdW single point on a slab, with a search for lower electronic states, 2 runs (112 to 140 atoms): 37 to 62 s each on 16 vCPUs (AMD EPYC).", "RPBE single point on a slab, with a search for lower electronic states, 2 runs (112 to 140 atoms): 34 to 37 s each on 16 vCPUs (AMD EPYC).", "rev-vdW-DF2 force constants of an adsorbate by finite differences in the DFT code, 5 runs (140 atoms): 838 to 1,845 s each on 16 vCPUs (AMD EPYC, Intel Xeon)."]}